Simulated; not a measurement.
{"formula": "BaRh2GaSn", "space_group": "I4mm", "property": "electric field gradients and quadrupole couplings", "method": {"name": "r²SCAN", "program": "dft", "known_error": "In our tests on 74 crystals, 83 quadrupole couplings of various elements lay typically 10% from the measured ones, and within 25% four times in five, though small ones can be far off."}, "notes": ["The gradients are for atoms at rest. Vzz is the tensor's principal value of largest size. A coupling is the size of eQVzz/h, for the isotope's tabulated quadrupole moment Q (Stone, IAEA, INDC(NDS)-0833, 2021).", "Spin–orbit coupling is left out, which can move the gradients at and beside Sn. In our tests it moved some heavy elements' by next to nothing, and Bi's in Bi₂Se₃ by over half."], "caution": "Some of these results are doubtful; see the notes after them.", "values": {"sites": {"Ba": {"Vzz_1e21_V_per_m2": -15.5, "asymmetry": 0.0, "isotope": "137Ba", "quadrupole_coupling_size_MHz": 88.3, "highest_NQR_line_MHz": 44.1}, "Rh": {"Vzz_1e21_V_per_m2": 1.25, "asymmetry": 0.22}, "Ga": {"Vzz_1e21_V_per_m2": 6.88, "asymmetry": 0.0, "Vzz_axis": "along c", "isotope": "69Ga", "quadrupole_coupling_size_MHz": 28.4, "highest_NQR_line_MHz": 14.2}, "Sn": {"Vzz_1e21_V_per_m2": 2.97, "asymmetry": 0.0}}}, "structure": {"cell": {"a": 4.439, "c": 11.519}, "sites": [["Ba", "2a", 0, 0, 0], ["Rh", "4b", 0, 0.5, 0.2362], ["Ga", "2a", 0, 0, 0.643], ["Sn", "2a", 0, 0, 0.353]], "relaxed_in": "r²SCAN", "starting_structure": "a calculated one from the Open Quantum Materials Database"}, "ground_state": {"method": "r²SCAN", "program": "dft", "energy_above_hull_meV_per_atom": 21, "magnetic_order": "none"}, "notes_on_the_results": {"notes": ["By Löwdin's projections, Ga's p orbital along the axis of Vzz holds 0.70 electrons, and the two across it 0.73 each on average. These counts move charge from anions to cations, so they compare only between sites with like neighbours, and to about 0.03 electron. In our tests an imbalance of under 0.2 electron followed the gradient poorly.", "At Ba, Rh and Sn, a coarser mesh of k-points may change the gradient by up to a quarter, or by 0.04 × 10²¹ V/m² where it is small."]}, "run_times": {"this_property": ["r²SCAN single point with electric field gradients (5 atoms, 4,000 k-points): 22 s on 16 vCPUs (AMD EPYC).", "r²SCAN single point with electric field gradients (5 atoms, 1,600 k-points): 31 s on 4 vCPUs (AMD EPYC).", "r²SCAN single point (5 atoms, 864 k-points): 29 s on 4 vCPUs (AMD EPYC).", "Together these used 9.9 vCPU-minutes."]}}